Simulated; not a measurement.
{"formula": "Ba2ZnB6O12", "space_group": "P-1", "property": "band gap", "method": {"name": "HSE06, without phonons or spin–orbit coupling, but for the values that name the coupling", "program": "dft"}, "notes": ["HSE06's band edges were sought on its k-mesh, at points where the ground state's bands lie at or near their edges, and where its own levels pointed to a narrower gap. So a place that symmetry doesn't fix is usually taken from those bands, and is only rough.", "Coordinates of k are in the reciprocal axes of the conventional cell."], "structure": {"cell": {"a": 7.163, "b": 7.203, "c": 11.794, "alpha": 96.45, "beta": 94.33, "gamma": 119.74}, "sites": [["Ba", "2i", 0.1544, 0.3182, 0.4467], ["Ba", "2i", 0.2364, 0.4192, 0.7915], ["Zn", "2i", 0.3927, 0.8626, 0.086], ["B", "2i", 0.1226, 0.0488, 0.132], ["B", "2i", 0.1338, 0.8232, 0.8811], ["B", "2i", 0.2498, 0.4292, 0.1238], ["B", "2i", 0.2501, 0.9204, 0.3753], ["B", "2i", 0.3615, 0.8275, 0.6299], ["B", "2i", 0.4957, 0.2167, 0.6308], ["O", "2i", 0.0387, 0.3879, 0.1279], ["O", "2i", 0.0537, 0.8904, 0.3813], ["O", "2i", 0.0888, 0.9861, 0.8679], ["O", "2i", 0.1477, 0.8778, 0.1267], ["O", "2i", 0.1948, 0.6301, 0.6276], ["O", "2i", 0.2894, 0.2601, 0.1345], ["O", "2i", 0.2943, 0.7512, 0.3713], ["O", "2i", 0.3303, 0.0062, 0.6373], ["O", "2i", 0.3374, 0.86, 0.9054], ["O", "2i", 0.4127, 0.6174, 0.1072], ["O", "2i", 0.4266, 0.1296, 0.3756], ["O", "2i", 0.4612, 0.3799, 0.6265]], "relaxed_in": "r²SCAN", "starting_structure": "a measured one from the Crystallography Open Database"}, "values": {"band_gap_eV": 6.03, "gap_type": "indirect", "valence_top_at": "near k = (0.32, −0.66, 0.26)", "conduction_bottom_at": "Γ", "least_direct_gap_eV": 6.27, "least_direct_gap_at": "Γ", "band_gap_with_spin_orbit_eV": 6.03}, "ground_state": {"method": "r²SCAN", "program": "dft", "energy_above_hull_meV_per_atom": 11, "band_gap_eV": 4.84, "magnetic_order": "none"}, "notes_on_the_results": {"notes": ["Spin–orbit coupling doesn't change the gap in r²SCAN on this structure, and so is taken not to change HSE06's."], "on_the_method": {"known_error": "In our tests on 19 crystals other than halides to which it gave over 6 eV, HSE06 missed the measured gap, mostly an edge of absorption, by 0.65 eV on average, and was usually too narrow."}}, "run_times": {"this_property": ["HSE06 single point with band energies (42 atoms, 18 k-points, bands at 2 k-points): 40 s on 32 vCPUs (AMD EPYC).", "r²SCAN+SOC single point with band energies (42 atoms, 24 k-points, with a search for the band edges over many further k-points): 45 s on 16 vCPUs (AMD EPYC).", "Together these used 33 vCPU-minutes.", "Of these, the runs added for a study of the band edges with spin–orbit coupling (methods run: r²SCAN+SOC) used 12 vCPU-minutes.", "A calculation may also rest on runs that weren't added for it."]}}